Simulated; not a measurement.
{"material": "Fm-3m ScSb(100) on P-6m2 WN(10-10)", "family": "joints between two conductors", "design": {"substrate": "WN", "film": "ScSb", "fit": 1}, "method": "One abrupt interface between two stoichiometric slabs in vacuum, at 0 K, with the film strained to the substrate. Indices are on the axes of each space group's standard setting. Each crystal was relaxed beforehand in r²SCAN+rVV10 in VASP. The learned potential PET-MAD ranked its faces and endings, and with D3 chose the arrangement, and but for magnetic metals and some other magnets set the film's thinning and inner displacements and each slab's far face, which DFT holds as they are. r²SCAN+rVV10 in our DFT code (PAW, 480 eV, dipole correction) relaxed up to 6 Å on each side of the interface, and the same atoms of each slab alone, for up to three pairs of endings. The values are those of the pair with the highest work of separation less the cost of its two cuts, which is the potential's less what the bare slabs gain in DFT.", "check_against_measurements": {"summary": "The works were compared with published values for 30 pairs. The 6 pairs of solid elements, whose values rest on estimated surface energies, were 0.27 J/m² off (root mean square), but the 24 of a metal on a carbide, nitride or boride, mostly measured as liquid drops and then raised by 28% (the median by which the solid metals' calculated surface energies exceed their liquids' measured surface tensions), were 1.3 J/m² too high on average, and their differences hardly beat predicting none (1.15 against 1.26 J/m²). The work functions of 41 faces, nearly all of elements, were 0.31 eV off, and 0.11 eV too low on average. Works between other compounds, and the distance, are unchecked. About a fifth of the library was added after this comparison: most of its magnets, ordered alloys and semimetals, every crystal of over 24 atoms, and those with Pr, Nd or a noble gas.", "properties": {"work of separation": {"bar": "missed, with an error in a change of 1.18 J/m², against a bar of 0.45 and 1.44 for predicting no change", "least_change_taken_as_resolved": "1.45 J/m²"}, "contact potential": {"bar": "missed, with an error in a change of 0.41 eV, against a bar of 0.30 and 0.82 for predicting no change", "least_change_taken_as_resolved": "0.45 eV"}}}, "warnings": ["Nothing tests how far the two crystals would react in time, or whether this interface could be grown. Other faces, endings or oxygen contents can give very different values."], "caution": "Some of these results are doubtful; see the notes after them.", "substrate": {"formula": "WN", "space_group": "P-6m2", "lattice_lengths_A": [2.845, 2.845, 2.888], "face": "(10-10)", "cells_in_the_ending": 1, "outer_planes_before_relaxing": "N, W at 0.8 Å, N at 2.5 Å", "on_the_relaxed_bare_face": "each element's outermost atom lies at a depth of 0.0 Å for N and 0.7 Å for W", "bare_work_function_eV": 5.09}, "film": {"formula": "ScSb", "space_group": "Fm-3m", "lattice_lengths_A": [5.872, 5.872, 5.872], "face": "(100)", "cells_in_the_ending": 1, "outer_planes_before_relaxing": "ScSb, ScSb at 2.9 Å", "on_the_relaxed_bare_face": "each element's outermost atom lies at a depth of 0.0 Å for Sb and 0.3 Å for Sc", "note": "The lattice lengths are the unstrained crystal's, and the bare levels the strained film's.", "bare_work_function_eV": 4.34}, "fit": "1 cell of ScSb(100) on 2 of WN(10-10), with [01-1] along [1-21-3], in 16.4 Å² and 28 atoms; the film is strained by −1.6% and −3.1% in the plane and +1.0% along its normal", "values": {"work_of_separation_J_per_m2": 1.06, "shortest_distance_across_A": 2.31, "contact_potential_eV": -0.74}, "standard_errors": {}, "definitions": {"work_of_separation_J_per_m2": "The energy to part the interface into two relaxed slabs, with the film still strained.", "shortest_distance_across_A": "The shortest distance between an atom of the substrate and one of the film.", "contact_potential_eV": "The film's work function less the substrate's, on the bare faces that join."}, "search": ["the learned potential PET-MAD, with D3's dispersion, relaxed 32 placings, and has a work of separation of 0.86 J/m² for this one", "WN ends, before relaxing and in one cell of its face, in N, W at 0.8 Å, N at 2.5 Å", "ScSb ends, before relaxing and in one cell of its face, in ScSb, ScSb at 2.9 Å"], "other_endings": [], "bonding": "shortest distance across 2.31 Å (Sc–N, the film's atom first); contacts within 1.17 times their covalent radii and 0.7 Å of both atoms' shortest: Sc–N 12.2 per nm² at 2.31–2.32 Å, Sc–W 6.1 per nm² at 2.97 Å", "structure": {"cell_A": [[2.845, 2.888, 0.0], [-2.845, 2.888, 0.0], [0.0, 0.0, 35.84]], "symbols": "W N W N W N W N W N W N W N W N W N W N Sc Sb Sc Sb Sc Sb Sc Sb", "substrate_atoms": 20, "positions_from_the_learned_potential_A": [[0.0, 5.77, 6.91], [-1.42, 4.33, 7.63], [-1.42, 2.89, 9.28], [-0.0, 4.33, 10.12], [-2.84, 2.89, 11.76], [1.42, 1.44, 12.58], [-1.42, 2.89, 14.21], [-0.0, 4.34, 15.01], [-2.82, 2.88, 16.68], [1.42, 1.52, 17.43], [0.0, 2.89, 6.91], [1.42, 4.33, 7.63], [1.42, 2.89, 9.28], [-0.0, 1.45, 10.12], [0.0, 2.89, 11.76], [1.42, 4.33, 12.58], [1.41, 2.89, 14.22], [-0.0, 1.44, 15.01], [-0.01, 2.88, 16.64], [1.42, 4.24, 17.44], [2.77, 2.86, 28.57], [-0.07, 2.85, 28.93], [-0.07, 2.85, 25.83], [2.77, 2.85, 25.73], [-2.77, 2.85, 22.88], [0.09, 2.85, 22.69], [1.33, 2.86, 19.3], [-1.45, 2.86, 20.2]], "relaxed_positions_A": [[0.0, 5.77, 6.91], [-1.42, 4.33, 7.63], [-1.42, 2.89, 9.28], [-0.0, 4.33, 10.12], [-2.84, 2.89, 11.76], [1.42, 1.44, 12.58], [-1.42, 2.89, 14.21], [-0.01, 4.35, 15.01], [-2.85, 2.89, 16.7], [1.39, 1.54, 17.44], [0.0, 2.89, 6.91], [1.42, 4.33, 7.63], [1.42, 2.89, 9.28], [-0.0, 1.45, 10.12], [0.0, 2.89, 11.76], [1.42, 4.33, 12.58], [1.41, 2.89, 14.24], [-0.01, 1.42, 15.01], [-0.0, 2.89, 16.64], [1.39, 4.23, 17.44], [3.02, 2.87, 28.59], [0.18, 2.87, 28.94], [0.18, 2.86, 25.85], [3.02, 2.86, 25.75], [-2.58, 2.86, 22.88], [0.28, 2.86, 22.74], [1.28, 2.88, 19.32], [-1.53, 2.88, 20.09]], "largest_force_eV_per_A": 0.023}, "notes_on_the_results": {"warnings": ["The joined cell has rearranged, moving an atom of Sc in ScSb by 1.2 Å, and another search could end elsewhere."]}, "run_times": ["structure search with the learned potential PET-MAD and D3 (28 atoms): 42 s on 16 vCPUs (Intel Xeon).", "r²SCAN+rVV10 relaxation of a slab in our DFT code, 3 runs (8 to 28 atoms): 26 to 77 s each on 16 vCPUs (AMD EPYC, Intel Xeon).", "r²SCAN+rVV10 single point of a slab in our DFT code, 3 runs (8 to 28 atoms): 7 to 28 s each on 16 vCPUs (AMD EPYC)."]}